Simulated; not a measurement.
{"formula": "Bi2Se2S", "space_group": "R3m", "property": "lattice thermal conductivity", "of": {"temperature_K": 600}, "method": {"name": "the phonons' Boltzmann equation with three-phonon, four-phonon and isotope scattering, and wave-like tunnelling between branches, on forces from r²SCAN+rVV10", "program": "The DFT code, phono3py 4.13 and FourPhonon 1.3, with our own scripts for the force constants", "known_error": "In our tests near 300 K, some in PBEsol, crystals that were too anharmonic for this method or had imaginary modes came out at 0.3 to 4 times the measured value."}, "notes": ["Se and S are ordered here on sites with like surroundings, over which a real sample may mix them at random. The conductivity is the ordered model's. Scattering by disorder is left out, so the disordered alloy's may be several times lower, above all where it mixes unlike masses.", "An element's sites are numbered in the order in which the structure lists them.", "Wavevectors q are in the reciprocal axes of the conventional cell.", "The vibrations are calculated without spin–orbit coupling, which can shift them with such heavy atoms.", "The remaining notes are on the crystal's structure and ground state.", "The ground state's two gaps alone don't show whether spin–orbit coupling has inverted the bands.", "Without spin–orbit coupling, the gap in r²SCAN+rVV10 of a compound of Pb, Bi or Po can be far wider than the real one, as it is in PbTe and Bi₂Te₃.", "With spin–orbit coupling a gap in r²SCAN+rVV10 is usually too narrow, unless the bands are inverted, so it needn't be nearer the real one than the gap without."], "caution": "Some of these results are doubtful; see the notes after them.", "structure": {"cell": {"a": 4.104, "c": 28.899}, "sites": [["Bi", "3a", 0, 0, 0], ["Bi", "3a", 0, 0, 0.1981], ["Se", "3a", 0, 0, 0.3876], ["Se", "3a", 0, 0, 0.5985], ["S", "3a", 0, 0, 0.8168]], "relaxed_in": "r²SCAN+rVV10", "starting_structure": "a calculated one from the Open Quantum Materials Database"}, "values": {"conductivity_W_per_m_K": null}, "ground_state": {"method": "r²SCAN+rVV10", "program": "dft", "energy_above_hull_meV_per_atom": 23, "magnetic_order": "none"}, "notes_on_the_results": {"notes": ["The conductivity isn't settled, since at 600 K the calculated widths of its phonons are on average 8.2% of their frequencies, and we trust this perturbation theory only up to 8%. The fitted force constants give no imaginary phonon.", "The solution itself came to 1.02 W/(m K), as a mean over directions. That and the figures below may be far off, and count as no values. In our tests, crystals that were too anharmonic mostly came out at 0.4 to 0.9 times their measured conductivities, but CuI at 4 times. The force constants were fitted to the forces in 166 randomly displaced supercells, with Born charges found by perturbation theory with r²SCAN.", "By direction, the solution came to 1.32 W/(m K) in the plane of a and b, and 0.42 along c. The lowest isn't settled, since much of it is tunnelling between modes, which this method overestimates across weakly bound layers or chains.", "The heat capacity is 1.46 MJ/(m³ K). In displacements as large as classical thermal motion's, the cubic forces are 27% of the harmonic ones. The strongest bonds set that figure, which says little of a loosely held atom. Over all the modes, most of which carry little heat, the phonons' widths are on average 8.2% of their frequencies. Four-phonon collisions make 14% of the scattering of those that carry the heat.", "Half of the heat is carried by phonons below 28 cm⁻¹, and nine tenths below 92, in a spectrum that reaches 245. Half is carried by free paths of over 16 nm, in modes that hold 1.1% of the heat capacity. Half is carried by phonons that are faster than 1.5 km/s, and half by those that live longer than 9.7 ps. These medians follow whichever modes still carry the heat, so more scattering can raise them.", "By frequency, in steps of 20 cm⁻¹ from zero, the shares of the heat are 34, 36, 11, 7, 3 and 4%, with 5% above 120. By branch, counted from the lowest at each wavevector, the first 6 carry 28, 21, 28, 5, 5 and 2%, and the other 9 together 10%.", "These are the 8 modes with the largest shares of the heat on this mesh of 2,601 wavevectors, each with its number of equivalent wavevectors, its frequency, speed and lifetime, and their joint share: branch 3 at q = (1/17, 0, 0), ×6, 19 cm⁻¹, 3.3 km/s, 23 ps, 4.2%; branch 3 at q = (1/17, 0, 1/3), ×6, 19 cm⁻¹, 2.9 km/s, 36 ps, 4.0%; branch 3 at q = (0, 0, 1/3), ×2, 9 cm⁻¹, 2.2 km/s, 160 ps, 2.8%; branch 1 at q = (1/17, 0, 0), ×6, 9 cm⁻¹, 1.7 km/s, 49 ps, 2.2%; branch 2 at q = (1/17, 0, 0), ×6, 11 cm⁻¹, 1.9 km/s, 34 ps, 2.1%; branch 3 at q = (0, 1/17, 1/3), ×6, 21 cm⁻¹, 3.0 km/s, 17 ps, 2.0%; branch 2 at q = (0, 1/17, 1/3), ×6, 10 cm⁻¹, 1.6 km/s, 60 ps, 2.0%; branch 1 at q = (0, 1/17, 1/3), ×6, 10 cm⁻¹, 1.3 km/s, 78 ps, 1.8%. The modes nearest Γ also stand for the longer waves that the mesh misses, so their shares, and those of the lowest frequencies, depend on the mesh.", "It would be 15% higher without four-phonon scattering, the same with one isotope of each element, and 1% lower by relaxation times, which treat every collision as resisting the flow. Tunnelling between modes gives 17% of it, or 0.18 W/(m K), which is left out of the shares of the heat above. Our own correction for the longest sound waves, which phono3py's mesh samples poorly, gives 8% of the conductivity. In grains of 100 nm, whose walls scatter every phonon, it is 0.83 W/(m K), or 81% as much. Of the heat in those grains, tunnelling aside, half is carried below 33 cm⁻¹ and nine tenths below 105, and the lowest three branches carry 71%. Tunnelling isn't calculated again for the mean values without four-phonon scattering, with one isotope of each element and in grains, but is held at 0.18 W/(m K).", "By the fitted force constants, the lowest optical mode at Γ is 41 cm⁻¹, moving the atoms mostly perpendicular to c, with 89% of its kinetic energy on Bi (51% on Bi2 and 38% on Bi1); and the lowest mode of the waves that double the cell, at q = (0, 0, 3/2), is 16 cm⁻¹, moving the atoms mostly perpendicular to c, with 76% of its kinetic energy on Bi (39% on Bi1 and 37% on Bi2) and 20% on Se (10% on Se1). Under 40 cm⁻¹ the fit can be off by tens of cm⁻¹, and can hide a weak instability.", "At 600 K its phonons are strongly damped. Heat then also shifts their frequencies, which is left out, and can change the value by a third or more.", "A separate calculation of its harmonic spectrum, by frozen waves, found no imaginary mode at its own wavevectors.", "The remaining notes are on the crystal's structure and ground state.", "The crystal lies 23 meV per atom above another structure of this formula, one built by analogy with a form of Bi₂Te₂S, in space group R-3m."]}, "run_times": {"this_property": ["Drawing of randomly displaced supercells: 1 s on 4 vCPUs (Intel Xeon).", "r²SCAN+rVV10 single point, 88 runs: from 8 s (30 atoms, 8 k-points) to 36 s (30 atoms, 36 k-points) on 16 vCPUs (AMD EPYC), summing to 19 min.", "r²SCAN+rVV10 single point, 82 runs: from 15 s (20 atoms, 2×2×2 k-mesh) to 33 s (20 atoms, 16 k-points) on 4 vCPUs (AMD EPYC), summing to 32 min.", "r²SCAN DFPT permittivity and Born charges with their ground state (5 atoms, 200 k-points, 675-point k-mesh for the density and further k-points of its own for the field's response): 57 s on 16 vCPUs (AMD EPYC).", "phono3py and FourPhonon, phonon Boltzmann transport with three-phonon scattering and randomly sampled four-phonon processes, after a fit of force constants to given forces (5 atoms, 2,601 three-phonon q-points): 3.9 min on 16 vCPUs (Intel Xeon).", "Together these used 8.6 vCPU-hours."]}}